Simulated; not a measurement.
{"formula": "CrMn5", "space_group": "Cmmm", "property": "magnetic ordering temperature, exchange couplings and magnons", "method": {"name": "r²SCAN linear response, with a classical Monte Carlo", "program": "The DFT code and UppASD 6.0.2"}, "notes": ["These values belong to the calculated collinear order, which may well not be the real one, and another order would have others.", "The spins are turned slightly, with all the electrons free to relax, and the energy is mapped on E = −Σ J e·e over pairs of unit vectors, so a positive J favours parallel spins.", "The model leaves out anisotropy, which can hold a collinear order against a small gain.", "The Curie–Weiss temperature is much rougher than an ordering temperature, and can have the wrong sign where couplings compete.", "A coupling's neighbours are the number of such pairs that an atom of its first site has, on average.", "An element's sites are numbered as they come in the structure.", "The remaining notes are on the crystal's structure and ground state.", "r²SCAN puts the magnetic metals Cr, Fe and Co too low in energy beside many of their compounds, so one that has been made can seem unstable, most of all where that element is among its competing phases.", "r²SCAN can give a metal moments that are too large, or that the real one lacks, and can choose the wrong order.", "r²SCAN's large moments on Mn made several metals' volumes over 5% too large in our tests."], "caution": "Some of these results are doubtful; see the notes after them.", "structure": {"cell": {"a": 4.426, "b": 13.269, "c": 3.01}, "sites": [["Cr", "2a", 0, 0, 0], ["Mn", "2c", 0.5, 0, 0.5], ["Mn", "4i", 0, 0.3354, 0], ["Mn", "4j", 0, 0.1658, 0.5]], "relaxed_in": "r²SCAN", "starting_structure": "a calculated one from the Alexandria database"}, "values": {"curie_temperature_K": null, "mean_field_temperature_K": null, "curie_weiss_temperature_K": -2370, "model_keeps_the_order": false, "magnon_bandwidth_meV": null, "mean_spins_with_what_they_induce_μB": {"Cr": 3.41, "Mn1": 3.74, "Mn2": 3.77, "Mn3": 3.78}, "chief_couplings": [{"pair": "Mn1–Mn2", "distance_Å": 2.65, "neighbours": 4, "spins": "opposed", "J_meV": 24.6}, {"pair": "Cr–Mn3", "distance_Å": 2.67, "neighbours": 4, "spins": "opposed", "J_meV": -94.8}, {"pair": "Cr–Mn1", "distance_Å": 2.68, "neighbours": 4, "spins": "opposed", "J_meV": -97.0}, {"pair": "Mn2–Mn3", "distance_Å": 2.68, "neighbours": 4, "spins": "opposed", "J_meV": 21.5}, {"pair": "Mn2–Mn3", "distance_Å": 2.71, "neighbours": 2, "spins": "opposed", "J_meV": -2.2}, {"pair": "Cr–Cr", "distance_Å": 3.01, "neighbours": 2, "spins": "parallel", "J_meV": 18.3}, {"pair": "Cr–Mn2", "distance_Å": 3.11, "neighbours": 4, "spins": "parallel", "J_meV": -45.2}, {"pair": "Mn2–Mn2", "distance_Å": 3.17, "neighbours": 2, "spins": "parallel", "J_meV": -76.0}, {"pair": "Mn3–Mn3", "distance_Å": 3.01, "neighbours": 2, "spins": "parallel", "J_meV": -47.6}]}, "ground_state": {"method": "r²SCAN", "program": "dft", "energy_above_hull_meV_per_atom": 6, "magnetic_order": "ferrimagnetic", "kind_of_order_is_decided_in_this_method": false}, "notes_on_the_results": {"notes": ["In this calculation it is a metal.", "All of one atom's couplings add up to: Cr +857, Mn1 +319, Mn2 −200, Mn3 +119 meV. In such a sum each counts as positive where it favours this order. The model fades them out between 12 and 24 Å, and each sum is of the faded ones, though the chief couplings are given whole. Couplings that aren't listed change these sums markedly. In the model, parallel spins lie 400 meV per spin above this order, with the structure held.", "Cooled in UppASD, the model ends in a spiral or canted state, 110 meV per spin below this order. That gain is 55.6% of the cooled state's energy. In that state the Mn2–Mn3 pairs at 2.68 Å that are opposed in this order have a mean cosine of +0.92, and the Mn2–Mn2 pairs at 3.17 Å that are parallel in this order have a mean cosine of −1.00.", "In a classical Monte Carlo (UppASD) the cooled state orders at 1080 K, against 1970 K in mean field. Since that state isn't the collinear order that was calculated, neither of its temperatures is given as a value. Couplings from small turns may not hold so far from the calculated order, so they suggest only that turning some spins would lower it. In one direction its order has next to no stiffness, since its layers or chains are hardly coupled or since couplings cancel, and a lone layer or chain of such spins never quite orders. So the Monte Carlo's figure is only an estimate: the temperature at which the order spreads across the finite sample that was simulated, or across one of its layers. Whether and where the real crystal orders would depend on its anisotropy and on quantum fluctuations, which are left out.", "The response is on a k-mesh of 972 points, with a smearing of 0.1 eV.", "A metal's distant couplings converge slowly. In our test on 142 metals of up to 16 atoms, by the force theorem, a k-mesh 1.5 times as fine, with the couplings faded out by 36 Å, changed the mean-field temperature by a median 1%. It changed those stiffnesses and magnon speeds that we would give as values by a median 3%, and one in ten by over 14%, and it reversed the order's stability against small turns in 9 of the metals.", "The remaining notes are on the crystal's structure and ground state.", "The crystal's relaxation moved far from the starting structure.", "The magnetic order is undecided, since the lowest states are too close to rank with confidence."]}, "run_times": {"this_property": ["r²SCAN single point (6 atoms, 144 k-points, spin-polarised, light settings): 7 s on 4 vCPUs (Intel Xeon).", "r²SCAN single point with exchange couplings (6 atoms, 972 k-points, spin-polarised): 29 min on 8 vCPUs (Intel Xeon).", "UppASD, classical Heisenberg Monte Carlo temperature scan with the model's ground state (6 spins and 11,770 couplings per cell, supercells of some thousands of spins): 32 min on 4 vCPUs (Intel Xeon).", "Together these used 6.0 vCPU-hours."]}}